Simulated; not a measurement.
{"formula": "Cs2Ag2CaBr6", "space_group": "C2/m", "property": "band gap", "method": {"name": "HSE06, without phonons or spin–orbit coupling, but for the values that name the coupling", "program": "dft", "known_error": "In our tests on 80 compounds of Cu or Ag, HSE06 missed the measured gap by 0.35 eV on average, and was usually too narrow."}, "notes": ["Coordinates of k are in the reciprocal axes of the conventional cell."], "values": {"band_gap_eV": 3.78, "gap_type": "indirect", "valence_top_at": "zone-boundary point k = (0, 0, 0.5)", "conduction_bottom_at": "Γ", "least_direct_gap_eV": 3.9, "least_direct_gap_at": "Γ", "band_gap_with_spin_orbit_eV": 3.76}, "structure": {"cell": {"a": 14.779, "b": 7.793, "c": 7.744, "beta": 120.36}, "sites": [["Cs", "4i", 0.2452, 0, 0.7089], ["Ag", "4i", 0.4216, 0, 0.2969], ["Ca", "2a", 0, 0, 0], ["Br", "4i", 0.2234, 0, 0.159], ["Br", "8j", 0.044, 0.2508, 0.3011]], "relaxed_in": "r²SCAN+rVV10", "starting_structure": "a calculated one from the Alexandria database"}, "ground_state": {"method": "r²SCAN+rVV10", "program": "dft", "energy_above_hull_meV_per_atom": 55, "band_gap_eV": 3.02, "magnetic_order": "none"}, "notes_on_the_results": {"notes": ["The gap with spin–orbit coupling is HSE06's, less the 0.02 eV that the coupling takes from the gap in r²SCAN on this structure."]}, "run_times": {"this_property": ["HSE06 single point with band energies (11 atoms, 16 k-points, bands at 3 k-points): 14 s on 16 vCPUs (Intel Xeon).", "r²SCAN single point, 2 runs (11 atoms): 12 s (3×3×3 k-mesh) and 32 s (120 k-points) on 4 vCPUs (Intel Xeon).", "r²SCAN single point with band energies (11 atoms, 3×3×3 k-mesh, bands at 66 k-points): 15 s on 16 vCPUs (Intel Xeon).", "r²SCAN single point with band energies (11 atoms, 3×3×3 k-mesh, bands at 21 k-points): 16 s on 4 vCPUs (Intel Xeon).", "r²SCAN+SOC single point with band energies (11 atoms, 3×3×3 k-mesh, with a search for the band edges over many further k-points): 16 s on 16 vCPUs (Intel Xeon).", "Together these used 16 vCPU-minutes.", "Of these, the runs added for a study of the band edges with spin–orbit coupling (methods run: r²SCAN, r²SCAN+SOC) used 12 vCPU-minutes.", "A calculation may also rest on runs that weren't added for it."]}}